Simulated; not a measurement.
{"formula": "C12H10N2NiO4", "space_group": "C2/c", "property": "refractive index and optical absorption", "method": {"name": "r²SCAN+rVV10 by independent particles, moved to HSE06's gap, without excitons, local fields, phonons or spin–orbit coupling", "program": "dft", "known_error": "We have no test on magnets, and in our tests on 54 other crystals with direct gaps over 1.2 eV, it missed the refractive index measured below the gap by 3% on average."}, "notes": ["In a magnet one shift for all transitions is crude, and those within an ion's own shell, which colour many such crystals, are missing. Local fields would lower the index and the absorption most for light polarised perpendicular to its chains.", "The onsets share the error of HSE06's gap. In our tests on 44 magnetic insulators of 3d metals, HSE06 missed the measured gap, mostly an edge of absorption, by 0.7 eV on average, and was usually too wide.", "Coordinates of k are in the reciprocal axes of the conventional cell.", "The remaining notes are on the crystal's structure and ground state.", "Without a U, the gap in r²SCAN+rVV10 of a compound with moments on an open d shell can be several times too narrow.", "r²SCAN+rVV10 can choose the wrong magnetic order, or give one to a crystal that really has none."], "values": {"refractive_index_at_long_wavelengths": 1.65, "electronic_permittivity": 2.73, "refractive_index_at_589_nm": 1.68, "refractive_index_at_589_nm_by_polarisation": {"along b": 1.64, "at 44° from c": 1.65, "at 44° from a": 1.75}, "birefringence_at_long_wavelengths": 0.111, "birefringence_at_589_nm": 0.117, "abbe_number": 31, "onset_of_direct_absorption_at_1_per_μm_eV": 4.69, "onset_above_band_gap_eV": 0.5, "onset_of_direct_absorption_at_10_per_μm_eV": 4.82, "direct_absorption_at_589_nm_per_μm": 0, "efficiency_of_an_ideal_solar_cell_0.5_μm_thick_by_direct_absorption_percent": 0.0}, "structure": {"cell": {"a": 14.065, "b": 10.445, "c": 8.633, "beta": 89.71}, "sites": [["N", "8f", 0.0907, 0.22, 0.155], ["H", "8f", -0.0071, 0.1702, 0.9893], ["H", "8f", 0.1003, 0.015, 0.8556], ["H", "8f", 0.1971, 0.2614, 0.31], ["H", "8f", 0.1869, 0.3935, 0.8056], ["H", "8f", 0.2354, 0.5178, 0.0394], ["Ni", "4e", 0, 0.3517, 0.25], ["C", "8f", 0.0445, 0.4642, 0.5301], ["C", "8f", 0.0644, 0.1526, 0.0302], ["C", "8f", 0.1246, 0.0666, 0.9568], ["C", "8f", 0.1791, 0.2039, 0.2097], ["C", "8f", 0.2155, 0.0484, 0.0151], ["C", "8f", 0.2432, 0.1187, 0.1439], ["O", "8f", 0.0751, 0.3721, 0.4504], ["O", "8f", 0.0802, 0.4965, 0.1538]], "relaxed_in": "r²SCAN+rVV10", "starting_structure": "a measured one from the Crystallography Open Database"}, "ground_state": {"method": "r²SCAN+rVV10", "program": "dft", "energy_above_hull_meV_per_atom": 190, "magnetic_order": "antiferromagnetic"}, "notes_on_the_results": {"notes": ["Every transition is moved up by 1.63 eV, which makes the least direct gap 4.19 eV, as in HSE06. That is also its band gap.", "The transition across r²SCAN+rVV10's least direct gap, at the zone-boundary point k = (1, 0, 0), is forbidden or nearly so: its Kane energy 2|p|²/m is under 0.01 eV. The first transition at that point whose mean Kane energy is 1 eV or more lies 2.11 eV higher.", "Direct absorption that is under 1 per μm, but can still matter in a thick piece, begins at the least direct gap of 4.19 eV.", "Some polarisation reaches 1 per μm at 4.39 eV, and at 4.75 eV all of them do, a spread of 0.36 eV. The first polarisation lies along b and the last at 11° from a, 90° apart. In between, the strongest absorption falls back to 0.60 per μm, at 4.58 eV.", "Up to 11 eV, the mean ε₂, smoothed, has 5 peaks, of which the lowest in energy and the most prominent are 0.92 at 5.0 eV, 2.8 at 6.4 eV, 5.1 at 7.3 eV and 1.0 at 9.8 eV.", "The remaining notes are on the crystal's structure and ground state.", "Its volume ends 6% smaller than in the measured structure from which it began. The calculation leaves out thermal and zero-point expansion."]}, "run_times": {"this_property": ["HSE06 single point with band energies (58 atoms, 18 k-points, bands at 4 k-points, spin-polarised): 2.0 min on 32 vCPUs (AMD EPYC).", "r²SCAN+rVV10 single point with independent-particle optics, 2 runs (58 atoms, 72 k-points, spin-polarised): 3.1 min (1 k-point for the optics, 94 empty bands) and 41 min (158 empty bands) on 16 vCPUs (AMD EPYC).", "Together these used 13 vCPU-hours."]}}